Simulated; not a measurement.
{"formula": "FeCo2", "space_group": "Cmmm", "property": "band gap", "method": {"name": "HSE06, without phonons or spin–orbit coupling", "program": "dft", "known_error": "In our tests HSE06 closed several narrow gaps, of up to 0.3 eV, and an optical one of 0.75 eV. A zero can also be false where the real crystal has a lower symmetry."}, "notes": ["The remaining notes are on the crystal's structure and ground state.", "r²SCAN puts the magnetic metals Cr, Fe and Co too low in energy beside many of their compounds, so one that has been made can seem unstable, most of all where that element is among its competing phases.", "r²SCAN can give a metal moments that are too large, or that the real one lacks, and can choose the wrong order."], "caution": "The crystal's structure or ground state is in some doubt; see the notes after the results.", "structure": {"cell": {"a": 2.811, "b": 12.031, "c": 3.994}, "sites": [["Fe", "4i", 0, 0.3344, 0], ["Co", "2a", 0, 0, 0], ["Co", "2c", 0.5, 0, 0.5], ["Co", "4j", 0, 0.1664, 0.5]], "relaxed_in": "r²SCAN", "starting_structure": "a calculated one from the Alexandria database"}, "values": {"band_gap_eV": 0.0}, "ground_state": {"method": "r²SCAN", "program": "dft", "energy_above_hull_meV_per_atom": 44, "band_gap_eV": 0.0, "magnetic_order": "ferromagnetic"}, "notes_on_the_results": {"notes": ["Neither spin has a gap at the Fermi level in HSE06.", "The remaining notes are on the crystal's structure and ground state.", "Another structure of this formula, one from Alexandria in space group P4/mmm, lies 32 meV per atom below the crystal."]}, "run_times": {"this_property": ["HSE06 single point with band energies (6 atoms, 288 k-points, bands at 9 k-points, spin-polarised): 99 s on 16 vCPUs (Intel Xeon).", "HSE06 single point (6 atoms, 288 k-points, spin-polarised): 90 s on 16 vCPUs (Intel Xeon).", "Together these used 50 vCPU-minutes."]}}